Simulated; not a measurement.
{"formula": "ScHfFeCo", "space_group": "F-43m", "property": "plasma frequency and Fermi velocity", "method": {"name": "r²SCAN", "program": "The DFT code and BoltzTraP2 26.3.1", "known_error": "In our tests on 28 metals, its plasma frequencies missed the measured ones by 13% in the median and were mostly too high, most of all in the magnets Fe and FeSn, at 1.7 and 2.6 times the measured."}, "notes": ["BoltzTraP2 interpolated the bands from 396 irreducible k-points. The sums over the Fermi surface are at 300 K, without spin–orbit coupling, averaged over magnetic domains. The plasma frequency is Drude's, unscreened. All electrons are taken to have one mean free path λ, which isn't calculated. Correlations that make electrons heavier are left out.", "These are the figures of the magnetic order that is given, and can change much with that order.", "The remaining notes are on the crystal's structure and ground state.", "r²SCAN puts the magnetic metals Cr, Fe and Co too low in energy beside many of their compounds, so one that has been made can seem unstable, most of all where that element is among its competing phases.", "r²SCAN can give a metal moments that are too large, or that the real one lacks, and can choose the wrong order."], "caution": "The crystal's structure or ground state is in some doubt; see the notes after the results.", "structure": {"cell": {"a": 6.27}, "sites": [["Sc", "4a", 0, 0, 0], ["Hf", "4b", 0.5, 0.5, 0.5], ["Fe", "4c", 0.25, 0.25, 0.25], ["Co", "4d", 0.75, 0.75, 0.75]], "relaxed_in": "r²SCAN", "starting_structure": "a calculated one from the Alexandria database"}, "values": {"plasma_frequency_eV": 3.67, "rms_fermi_velocity_1e5_m_per_s": 5.26, "resistivity_times_mean_free_path_1e-16_ohm_m2": 19.4}, "ground_state": {"method": "r²SCAN", "program": "dft", "energy_above_hull_meV_per_atom": 101, "magnetic_order": "antiferromagnetic"}, "notes_on_the_results": {"notes": ["On their own k-mesh, these sums have 0.29 states per eV and atom at the Fermi level.", "The remaining notes are on the crystal's structure and ground state.", "In its magnetic order, a distortion strains the crystal by up to 1.1%, which is averaged out in the structure that is given."]}, "run_times": {"this_property": ["r²SCAN single point with band energies, 5 runs (8 atoms, 720 k-points, spin-polarised): from 51 s (bands at 168 k-points) to 66 s (bands at 320 k-points) on 16 vCPUs (Intel Xeon), summing to 4.7 min.", "BoltzTraP2, band interpolation and Boltzmann transport, 3 runs (8 atoms): from 6 s (12 bands, 168 irreducible k-points) to 8 s (14 bands, 396 irreducible k-points) on 4 vCPUs (AMD EPYC), summing to 21 s.", "Together these used 76 vCPU-minutes."]}}